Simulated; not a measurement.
{"material": "amorphous SiO₂/largely crystalline HfO₂ with an oxide layer of 50% Tl and 50% Y", "family": "dipole layers between amorphous silica and largely crystalline hafnia", "design": {"dopant": "Y", "codopant": "Tl", "share": 50}, "added_cations_1e14_per_cm2": {"Tl": 3.63, "Y": 3.63}, "method": "Learned potentials made this structure. NEP89 quenched the two films, and PET-MAD relaxed them, and then, with every mass set to 25 u, melted the middle of the stack at 5000 K, held it at 3200 K for 4.5 ps, cooled it to 1400 K in 9 ps and then to 100 K, and relaxed it. r²SCAN at 500 eV (PAW, Γ point, dipole correction) then relaxed it for up to 12 steps, towards 0.12 eV/Å. Atoms tagged 0 stayed where the potentials put them, and those tagged 2 moved as one body. The undoped stacks' and crystalline oxides' values were calculated beforehand in the DFT code, with the same PAW files. A threshold shift is the vacuum step of a blank, which is the same stack with a layer of HfO₂, less this stack's.", "check_against_measurements": "This method missed its check: for six elements, differences between mean shifts were 0.32 V off, where 0.25 was allowed and predicting no change gives 0.44. That supports a large change's direction, and not its size. The other quantities are unchecked. No measured shift was compared for Tl. Measured with Y alone, in other stacks: −0.14 V for 0.1 nm of its oxide, and −0.22 V for 0.7 nm (Zheng et al., IEEE Transactions on Electron Devices, 2022).", "limits": "There is no silicon channel, gate metal or fixed charge, and the layer was put at the interface by hand. The potentials have no explicit long-range electrostatics. PET-MAD's energies favour large dipoles more than r²SCAN's do, so it probably exaggerates differences between layers. The slab's free faces can set its gap. The melt's height is fixed by an assumed volume for each oxide, which the added thickness mostly repeats.", "note": "This is one small glass. Its step scatters from glass to glass by 0.6 to 1.2 V, depending on the layer, so only the mean of many is a prediction. A state's shares are as the DFT code divides it among the atoms, and another division would give other shares.", "zero_of_the_shifts": "The blank only adds HfO₂ to HfO₂, which should shift nothing, yet its vacuum step lies 0.26 ± 0.05 V from that of the stack with no layer, for an unknown cause. So the zero of these shifts is unsure by about that much, and those from the blank were mostly more negative than the measured ones.", "threshold_shift_of_all_cells_V": {"mean": -0.823, "standard_error": 0.08, "cells": 124, "mean_from_the_stack_with_no_layer": -0.56}, "r2SCAN": {"vacuum_step_hafnia_less_silica_eV": -1.386, "slab_gap_eV": 3.324, "highest_filled_state_shares": {"O": 0.65, "Si": 0.02, "Hf": 0.02, "Tl": 0.3, "Y": 0.01}, "lowest_empty_state_shares": {"O": 0.38, "Si": 0.01, "Hf": 0.23, "Tl": 0.33, "Y": 0.06}, "threshold_shift_V": -0.391, "largest_force_left_eV_per_angstrom": 0.063, "dopants": {"Tl": {"effective_coordination_number": 4.75, "oxygen_bond_angstrom": 2.718, "share_of_its_oxygens_on_Si": 0.59, "share_of_its_oxygens_on_Hf": 0.35}, "Y": {"effective_coordination_number": 4.74, "oxygen_bond_angstrom": 2.231, "share_of_its_oxygens_on_Si": 0.47, "share_of_its_oxygens_on_Hf": 0.47}}, "Si_O_Si_bridges": 43, "oxygens_on_one_Si": 10, "O_O_bonds": 0}, "structure_from_the_learned_potentials": {"cell_angstrom": [10.5, 10.5, 29.0], "elements": "O O Si O Si Si Si O O O O Si O O O O O O O Si O Si O Si O Si Si O O Si O Si O O O O O Si O O Si O Si Si O O Si O O O O Si Si O O O Si O Si O O O O O O O O Si O Si Si O O O O O Hf O O Hf Hf Hf O O Hf O O O O O Hf O O Hf Hf Hf Hf O O O O O Hf O Hf O O O Hf O O O O O O O Hf Hf Hf Hf Hf O Hf Hf O O O O O O Hf O O Hf O O O Hf O O Hf O O O Tl O O Tl Tl Y Y Y O O Y O O Tl O O", "tags": "1010111001001001011010101001001001000011101110100000010011100111011000101121211111112112222112121211112112212112222211111121211111112111122111111111111111111111", "positions_angstrom": [[3.837, 1.443, 9.93], [4.858, 1.587, 7.536], [4.864, 6.7, 9.428], [4.294, 5.002, 6.614], [0.058, 4.74, 11.821], [4.689, 0.52, 10.972], [2.759, 6.112, 14.545], [9.667, 4.363, 6.018], [8.791, 8.791, 8.162], [2.276, 7.67, 11.39], [9.619, 6.216, 7.682], [8.195, 3.984, 6.639], [3.874, 5.793, 10.373], [8.882, 0.385, 5.067], [7.023, 5.058, 6.283], [9.854, 4.096, 10.47], [2.601, 3.229, 5.802], [4.058, 9.529, 10.932], [7.584, 2.738, 10.475], [2.325, 1.642, 5.903], [3.625, 7.224, 15.355], [7.65, 1.052, 5.913], [1.974, 1.829, 12.965], [9.894, 7.629, 8.418], [4.818, 2.89, 17.022], [5.708, 5.776, 6.871], [1.197, 8.036, 6.142], [10.234, 8.92, 12.435], [0.794, 8.129, 7.74], [0.125, 5.529, 6.588], [1.49, 10.209, 10.722], [8.999, 10.402, 8.167], [2.305, 1.253, 7.506], [1.598, 5.043, 11.369], [0.942, 1.291, 5.16], [7.701, 0.554, 7.465], [5.988, 5.991, 8.458], [3.509, 1.893, 8.413], [6.27, 0.503, 10.64], [6.445, 6.019, 12.69], [2.76, 6.136, 11.518], [0.524, 9.231, 5.29], [2.523, 9.268, 11.462], [3.121, 0.822, 13.478], [8.055, 7.811, 11.56], [8.339, 3.732, 8.236], [9.676, 7.683, 11.587], [3.242, 3.494, 8.422], [4.696, 9.592, 6.979], [5.389, 7.23, 6.209], [7.774, 2.646, 5.86], [4.857, 0.524, 6.278], [4.173, 8.086, 6.886], [7.617, 5.383, 10.384], [3.883, 7.493, 8.38], [3.593, 0.827, 5.294], [8.348, 4.041, 9.851], [2.566, 9.785, 13.088], [7.001, 6.603, 11.316], [1.544, 5.079, 7.248], [6.196, 0.616, 5.379], [1.221, 6.533, 14.531], [4.483, 1.014, 12.541], [10.127, 7.522, 10.009], [0.556, 6.672, 5.521], [8.9, 0.483, 9.73], [9.926, 6.19, 12.225], [10.387, 0.167, 5.647], [2.803, 8.039, 6.026], [2.924, 4.26, 7.017], [7.759, 1.147, 10.766], [10.269, 0.291, 7.257], [7.707, 9.576, 19.38], [8.549, 0.838, 21.106], [6.144, 4.362, 22.109], [5.091, 2.621, 20.654], [1.869, 6.109, 23.086], [5.092, 6.097, 20.638], [2.427, 9.578, 17.456], [1.548, 6.094, 19.437], [6.739, 6.277, 17.791], [3.791, 0.84, 17.156], [7.214, 2.577, 15.391], [8.552, 7.894, 21.128], [9.554, 0.86, 22.864], [0.657, 0.816, 19.868], [10.146, 9.572, 18.408], [6.142, 0.862, 22.117], [8.34, 2.61, 23.211], [3.199, 7.86, 23.048], [7.032, 6.115, 21.491], [4.855, 5.775, 17.271], [3.145, 7.81, 19.294], [1.869, 9.606, 23.09], [4.136, 7.866, 21.183], [7.033, 2.611, 21.492], [1.571, 2.558, 19.3], [8.338, 6.104, 23.206], [7.611, 6.191, 19.547], [0.625, 4.319, 19.879], [8.15, 0.834, 17.288], [10.016, 6.083, 18.512], [9.556, 4.36, 22.851], [4.728, 9.57, 16.502], [6.82, 2.479, 17.343], [3.195, 0.858, 23.037], [0.118, 2.602, 22.148], [7.649, 4.436, 17.553], [7.033, 9.612, 21.494], [8.548, 4.34, 21.087], [2.628, 6.094, 21.23], [8.338, 9.606, 23.217], [0.117, 6.108, 22.15], [0.116, 9.606, 22.159], [6.142, 7.862, 22.118], [0.829, 4.355, 23.924], [4.116, 4.35, 21.184], [4.121, 0.867, 21.164], [6.717, 9.631, 17.29], [9.13, 4.23, 19.12], [3.452, 4.328, 17.194], [10.31, 0.984, 14.46], [9.554, 7.86, 22.86], [9.16, 7.942, 19.153], [3.197, 4.362, 23.036], [0.628, 7.859, 19.908], [3.173, 0.893, 19.213], [2.622, 9.613, 21.203], [8.167, 7.626, 17.28], [2.216, 2.547, 17.33], [3.82, 7.899, 17.283], [5.094, 9.615, 20.667], [0.829, 0.86, 23.933], [9.158, 0.792, 19.099], [10.059, 2.56, 18.502], [5.698, 0.805, 17.93], [2.063, 6.151, 17.464], [1.868, 2.607, 23.084], [0.828, 7.855, 23.931], [5.696, 7.998, 18.133], [1.626, 9.59, 19.319], [3.118, 4.348, 19.246], [10.333, 4.175, 16.02], [2.606, 2.605, 21.197], [0.625, 9.259, 15.237], [10.408, 3.724, 13.058], [7.629, 2.575, 19.414], [8.203, 4.724, 14.569], [5.208, 3.968, 12.74], [8.155, 0.845, 14.574], [0.162, 0.577, 12.171], [1.048, 2.861, 14.815], [8.374, 0.942, 12.252], [5.836, 7.419, 10.484], [0.082, 6.152, 16.304], [2.867, 4.583, 15.216], [3.268, 1.052, 15.081], [5.524, 8.386, 13.723], [3.401, 5.969, 13.022], [7.246, 9.619, 15.392]]}, "structure_after_r2SCAN": {"cell_angstrom": [10.5, 10.5, 29.0], "elements": "O O Si O Si Si Si O O O O Si O O O O O O O Si O Si O Si O Si Si O O Si O Si O O O O O Si O O Si O Si Si O O Si O O O O Si Si O O O Si O Si O O O O O O O O Si O Si Si O O O O O Hf O O Hf Hf Hf O O Hf O O O O O Hf O O Hf Hf Hf Hf O O O O O Hf O Hf O O O Hf O O O O O O O Hf Hf Hf Hf Hf O Hf Hf O O O O O O Hf O O Hf O O O Hf O O Hf O O O Tl O O Tl Tl Y Y Y O O Y O O Tl O O", "tags": "1010111001001001011010101001001001000011101110100000010011100111011000101121211111112112222112121211112112212112222211111121211111112111122111111111111111111111", "positions_angstrom": [[3.836, 1.397, 9.907], [4.858, 1.587, 7.536], [4.827, 6.626, 9.397], [4.294, 5.002, 6.614], [0.042, 4.548, 11.712], [4.694, 0.317, 10.771], [2.784, 5.666, 14.201], [9.667, 4.363, 6.018], [8.791, 8.791, 8.162], [2.288, 7.431, 11.134], [9.619, 6.216, 7.682], [8.195, 3.984, 6.639], [3.827, 5.559, 10.102], [8.882, 0.385, 5.067], [7.023, 5.058, 6.283], [9.732, 3.881, 10.452], [2.601, 3.229, 5.802], [3.989, 9.378, 10.572], [7.427, 2.604, 10.389], [2.325, 1.642, 5.903], [3.674, 6.769, 14.98], [7.65, 1.052, 5.913], [1.999, 1.551, 12.673], [9.894, 7.629, 8.418], [4.865, 2.374, 16.644], [5.708, 5.776, 6.871], [1.197, 8.036, 6.142], [10.162, 8.753, 12.372], [0.794, 8.129, 7.74], [0.125, 5.529, 6.588], [1.378, 9.92, 10.449], [8.999, 10.402, 8.167], [2.305, 1.253, 7.506], [1.501, 4.855, 11.067], [0.942, 1.291, 5.16], [7.701, 0.554, 7.465], [5.988, 5.991, 8.458], [3.509, 1.893, 8.413], [6.276, 0.284, 10.43], [6.413, 5.798, 12.744], [2.714, 5.878, 11.23], [0.524, 9.231, 5.29], [2.485, 9.032, 11.141], [3.112, 0.512, 13.188], [7.983, 7.612, 11.559], [8.339, 3.732, 8.236], [9.602, 7.494, 11.552], [3.242, 3.494, 8.422], [4.696, 9.592, 6.979], [5.389, 7.23, 6.209], [7.774, 2.646, 5.86], [4.857, 0.524, 6.278], [4.173, 8.086, 6.886], [7.503, 5.223, 10.399], [3.883, 7.493, 8.38], [3.593, 0.827, 5.294], [8.243, 3.912, 9.841], [2.549, 9.503, 12.764], [6.913, 6.41, 11.368], [1.544, 5.079, 7.248], [6.196, 0.616, 5.379], [1.251, 6.084, 14.2], [4.524, 0.7, 12.359], [10.078, 7.428, 9.992], [0.556, 6.672, 5.521], [8.951, 0.476, 9.712], [9.894, 5.989, 12.142], [10.387, 0.167, 5.647], [2.803, 8.039, 6.026], [2.924, 4.26, 7.017], [7.699, 1.03, 10.68], [10.269, 0.291, 7.257], [7.79, 9.034, 18.916], [8.644, 0.284, 20.64], [6.244, 3.824, 21.638], [5.198, 2.086, 20.176], [1.969, 5.571, 22.615], [5.192, 5.56, 20.175], [2.507, 9.056, 17.054], [1.638, 5.568, 19.007], [6.853, 5.751, 17.296], [3.866, 0.349, 16.772], [7.196, 2.034, 15.012], [8.641, 7.357, 20.667], [9.654, 0.322, 22.393], [0.734, 0.282, 19.441], [10.231, 9.042, 17.957], [6.242, 0.324, 21.645], [8.44, 2.072, 22.739], [3.298, 7.322, 22.576], [7.132, 5.577, 21.02], [4.954, 5.254, 16.817], [3.235, 7.271, 18.87], [1.969, 9.068, 22.618], [4.243, 7.327, 20.731], [7.132, 2.073, 21.02], [1.652, 2.029, 18.868], [8.438, 5.566, 22.735], [7.679, 5.697, 19.07], [0.717, 3.775, 19.436], [8.221, 0.324, 16.837], [10.124, 5.562, 18.14], [9.656, 3.823, 22.38], [4.791, 9.092, 16.107], [6.851, 1.973, 16.951], [3.294, 0.32, 22.566], [0.217, 2.064, 21.676], [7.709, 3.892, 17.134], [7.132, 9.074, 21.023], [8.654, 3.822, 20.601], [2.738, 5.56, 20.779], [8.438, 9.068, 22.746], [0.216, 5.57, 21.679], [0.216, 9.068, 21.688], [6.242, 7.324, 21.647], [0.929, 3.817, 23.452], [4.221, 3.816, 20.728], [4.226, 0.333, 20.706], [6.765, 9.128, 16.9], [9.254, 3.687, 18.624], [3.537, 3.852, 16.786], [10.397, 0.643, 14.185], [9.654, 7.322, 22.388], [9.254, 7.406, 18.708], [3.296, 3.824, 22.564], [0.712, 7.34, 19.485], [3.241, 0.394, 18.779], [2.73, 9.085, 20.744], [8.354, 7.025, 16.805], [2.253, 2.096, 16.902], [3.895, 7.394, 16.886], [5.196, 9.08, 20.193], [0.929, 0.322, 23.462], [9.251, 0.258, 18.642], [10.164, 2.002, 18.047], [5.772, 0.295, 17.555], [2.137, 5.664, 17.044], [1.968, 2.069, 22.613], [0.928, 7.317, 23.46], [5.81, 7.456, 17.664], [1.695, 9.062, 18.892], [3.211, 3.844, 18.815], [10.336, 3.766, 15.817], [2.715, 2.074, 20.742], [0.717, 8.835, 14.798], [10.51, 3.493, 12.918], [7.748, 2.027, 18.971], [8.244, 4.145, 14.221], [5.222, 3.664, 12.563], [8.266, 0.313, 14.364], [0.139, 0.407, 11.897], [1.113, 2.456, 14.631], [8.328, 0.797, 12.14], [5.706, 7.233, 10.595], [0.041, 5.767, 15.925], [2.936, 4.13, 14.818], [3.238, 0.656, 14.786], [5.383, 8.216, 13.476], [3.4, 5.595, 12.68], [7.308, 9.041, 15.028]]}, "run_times": ["melt and quench of 2 cells with the learned potential PET-MAD, 64 runs (160 atoms): 2,143 to 5,660 s each on 4 vCPUs (AMD EPYC, Intel Xeon).", "r²SCAN relaxation, 124 runs (160 atoms): 97 to 1,588 s each on 16 vCPUs (AMD EPYC, Intel Xeon).", "HSE06 single point, 4 runs (160 atoms): 531 to 1,010 s each on 16 vCPUs (AMD EPYC, Intel Xeon)."]}